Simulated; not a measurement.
{"formula": "LaGaO3", "space_group": "Pnma", "property": "the elastic constants, and the bulk, shear and Young's moduli, in a hybrid", "method": {"name": "small strains in a hybrid, starting from the crystal as relaxed in r²SCAN0", "program": "dft", "run_in": "r²SCAN0", "as_run": ["The DFT code strained the relaxed crystal in r²SCAN0. Its stresses are corrected for a coarse k-mesh by runs of r²SCAN."], "in_general": "The crystal is strained slightly along each independent direction, in the hybrid that relaxed it and its own magnetic order. Each cell's atoms are relaxed on a coarse k-mesh, and r²SCAN's change of stress on a fine one corrects for that, except in a magnetic or correlated insulator, or where a strain nearly closes r²SCAN's gap. The moduli are Hill's means at 0 K. The DFT code relaxes the crystal and each strained cell's atoms, and gives the stresses. Our own scripts combine them and fit the constants."}, "notes": ["The DFT code strained the relaxed crystal in r²SCAN0. Its stresses are corrected for a coarse k-mesh by runs of r²SCAN."], "structure": {"cell": {"a": 5.464, "b": 7.73, "c": 5.49}, "sites": [["La", "4c", 0.0183, 0.25, 0.4951], ["Ga", "4a", 0, 0, 0], ["O", "4c", -0.0076, 0.25, 0.9327], ["O", "8d", 0.2285, 0.5359, 0.729]], "relaxed_in": "r²SCAN0", "starting_structure": "a measured one from the Crystallography Open Database"}, "values": {"bulk_modulus_in_GPa": 194, "shear_modulus_in_GPa": 96, "Young's_modulus_in_GPa": 248}, "notes_on_the_results": {"notes": ["Elastic constants in GPa (atoms relaxed under strains of about 1%, x along a and y in the plane of a and b): C₁₁ = 318, C₁₂ = 112, C₁₃ = 122, C₂₂ = 291, C₂₃ = 159, C₃₃ = 363, C₄₄ = 115, C₅₅ = 81.3, C₆₆ = 98.2.", "A polycrystal, by Hill's mean: bulk modulus 194 GPa, shear modulus 96.4 GPa, Young's modulus 248 GPa, Poisson's ratio 0.29.", "Held at the hybrid's lattice and not its own, and with its atoms relaxed, r²SCAN gives a bulk modulus of 196 GPa and a shear modulus of 90.0 GPa."]}, "run_times": {"this_calculation": ["r²SCAN relaxation in a fixed cell for the elastic constants, 7 runs (20 atoms, 90 k-points): from 20 s (5 steps) to 45 s (6 steps) on 16 vCPUs, summing to 4.1 min.", "r²SCAN0 relaxation in a fixed cell for the elastic constants, 6 runs (20 atoms, 18 k-points): from 2.2 min (4 steps) to 3.9 min (6 steps) on 16 vCPUs, summing to 17 min.", "r²SCAN single point for the elastic constants, 12 runs (20 atoms): from 5 s (18 k-points) to 14 s (90 k-points) on 4 vCPUs (AMD EPYC), summing to 2.0 min.", "Together these used 5.6 vCPU-hours."]}}